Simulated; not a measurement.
{"formula": "MnPaAsO6", "space_group": "P-31c", "property": "effective masses", "method": {"name": "r²SCAN+U without spin–orbit coupling or phonons, as the bare bands' conductivity masses, averaged over each edge's carriers at 300 K", "program": "The DFT code and BoltzTraP2 26.3.1"}, "notes": ["A carrier's mass is the harmonic mean over directions.", "The distance to the next band is the least at one k-point, among the states within 0.1 eV of the edge.", "The moments are held in their order, which a real crystal may have lost at 300 K. Another order, even of nearly the same energy, can halve or double a heavy mass.", "These masses can depend strongly on the U, and with the same U two codes differed by a quarter in one of our tests. Real carriers in such a crystal may hop as small polarons, which are left out.", "In reality an actinide's 5f bands are much changed by spin–orbit coupling and by correlation, which are left out, so the figures for any edge that is made of them are only a rough guide.", "The remaining notes are on the crystal's structure and ground state.", "Few compounds of Pa have been made, so a missing competing phase is likelier than usual.", "In our tests on oxides of divalent Mn or Ni, the gap in r²SCAN with a U was mostly too narrow, by up to 1.8 eV.", "r²SCAN+U can choose the wrong magnetic order, or give one to a crystal that really has none."], "caution": "Some of these results are doubtful; see the notes after them.", "structure": {"cell": {"a": 5.351, "c": 8.886}, "sites": [["Mn", "2b", 0, 0, 0], ["Pa", "2c", "1/3", "2/3", 0.25], ["As", "2d", "2/3", "1/3", 0.25], ["O", "12i", 0.0484, 0.3779, 0.6343]], "relaxed_in": "r²SCAN+U (U = 1.7 eV on Mn)", "starting_structure": "a calculated one from the Alexandria database"}, "values": {"electron_mass_mₑ": 17, "electron_masses_by_direction_mₑ": {"in the ab plane": 13, "along c": 43}, "electron_density_of_states_mass_mₑ": 12, "effective_density_of_conduction_states_at_300_K_per_cm3": 1.1e+21, "conduction_bottom_at": "Γ", "distance_to_the_next_conduction_band_of_its_spin_eV": 0.0, "hole_mass_mₑ": 3.1, "hole_masses_by_direction_mₑ": {"in the ab plane": 2.2, "along c": 28}, "hole_density_of_states_mass_mₑ": 7.4, "effective_density_of_valence_states_at_300_K_per_cm3": 5e+20, "valence_top_at": "L", "distance_to_the_next_valence_band_of_its_spin_eV": 0.1}, "ground_state": {"method": "r²SCAN+U", "program": "dft", "energy_above_hull_meV_per_atom": 198, "magnetic_order": "antiferromagnetic"}, "notes_on_the_results": {"notes": ["HSE06 puts the conduction bottom at L, so the electrons' masses may differ from these."], "on_the_method": {"known_error": "We have no test on magnets or on bands as narrow as its electrons' and holes', whose masses depend strongly on the functional and the U, and whose real carriers often hop as small polarons."}}, "run_times": {"this_property": ["r²SCAN+U single point with band energies, 4 runs (18 atoms, 245 k-points, spin-polarised): from 21 s (bands at 56 k-points) to 65 s (bands at 320 k-points) on 16 vCPUs, summing to 3.0 min.", "BoltzTraP2, band interpolation and Boltzmann transport (18 atoms, 14 bands, 312 irreducible k-points): 5 s on 4 vCPUs (AMD EPYC).", "Together these used 49 vCPU-minutes."]}}